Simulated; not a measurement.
{"formula": "Ag2MgSbSe4", "space_group": "I-4", "property": "band gap", "method": {"name": "HSE06, without phonons or spin–orbit coupling", "program": "dft", "known_error": "In our tests HSE06 left no gap in two magnets that are measured to have one of about 1 eV or more."}, "notes": ["The calculation keeps the crystal's symmetry, so it could miss a gap that needs orbitals or charges to order, or atoms to pair."], "caution": "Some of these results are doubtful; see the notes after them.", "structure": {"cell": {"a": 6.13, "c": 11.778}, "sites": [["Ag", "2a", 0, 0, 0], ["Ag", "2c", 0, 0.5, 0.25], ["Mg", "2b", 0, 0, 0.5], ["Sb", "2d", 0, 0.5, 0.75], ["Se", "8g", 0.244, 0.2475, 0.3778]], "relaxed_in": "r²SCAN+rVV10", "starting_structure": "a calculated one from the Alexandria database"}, "values": {"band_gap_eV": 0.0, "sizes_of_the_largest_moments_within_atomic_spheres_μB": {"Se": 0.14}}, "ground_state": {"method": "r²SCAN+rVV10", "program": "dft", "energy_above_hull_meV_per_atom": 123, "band_gap_eV": 0.0, "band_gap_with_spin_orbit_eV": 0.0, "magnetic_order": "ferromagnetic", "kind_of_order_is_decided_in_this_method": false}, "notes_on_the_results": {"notes": ["It isn't counted as a half-metal in HSE06: the majority spin has a gap of 1.41 eV, but the Fermi level lies at or beyond its lower edge.", "HSE06's run for the gap ends with other moments than the ground state's: the net moment per formula unit goes from 0.56 to 0.97 μB.", "The remaining notes are on the crystal's structure and ground state.", "The magnetic order is undecided, since no order with opposed spins was tried. DFT often gives a metal weak moments that the real one lacks, so this one's may not be real."]}, "run_times": {"this_property": ["HSE06 single point with band energies (8 atoms, 75 k-points, bands at 7 k-points, spin-polarised): 76 s on 16 vCPUs (AMD EPYC).", "PBEsol+U single point (8 atoms, 16 k-points, spin-polarised): 20 s on 4 vCPUs (Intel Xeon).", "HSE06 single point (8 atoms, 75 k-points, spin-polarised): 36 s on 16 vCPUs (AMD EPYC).", "Together these used 31 vCPU-minutes."]}}